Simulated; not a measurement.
{"formula": "BiSnMoO6", "space_group": "P4_2nm", "property": "relaxed structure and formation energy", "method": {"name": "r²SCAN+U (U = 2.7 eV on Mo)", "program": "dft", "known_error": "On oxides and halides with a U in our tests, it missed measured formation enthalpies by 0.03 eV per atom and volumes by 1% on average. Its competing phases and elements may have used any of our builds. Put on one zero, their energies agreed within 0.13 meV per atom in nine of ten, but about one magnetic run in fifty ended in another state."}, "notes": ["A learned potential took the relaxation's first steps, and DFT finished it. No distortion of lower symmetry was looked for, except any that an order of spins or orbitals brings, so the crystal may be unstable against one.", "The values with spin–orbit coupling rest on a further run, with no atom moved and the spins started along c. All the others leave it out. In our tests on four compounds of Pb, formation energies lay 0.12 eV per atom below measured enthalpies on average without the coupling, and 0.03 below with it.", "The hull is built from a list of measured and predicted phases of these elements, in the same method. Most of those were relaxed by a learned potential and then loosely by DFT, which in a few left the potential's cell as it was.", "The energies of the metals with a U, and of O₂, F₂ and Cl₂, each have a shift that is fitted to measured formation enthalpies.", "A label such as O1 counts that element's sites, in the structure's order.", "Our list of phases has no other structure of this formula, so none was compared.", "The gap in r²SCAN+U may be too narrow, but a U on Mo or W can also open a gap in a crystal that is really a metal.", "r²SCAN+U can choose the wrong magnetic order, or give one to a crystal that really has none.", "A U can give moments to a compound with one d electron that really has none, as it does the metal SrVO₃, and VO₂, whose ions really pair."], "caution": "Some of these results are doubtful; see the notes after them.", "values": {"formation_energy_eV_per_atom": -1.737, "energy_above_hull_meV_per_atom": 120, "band_gap_eV": 1.21, "gap_is_direct": false, "least_direct_gap_eV": 1.48, "density_g_per_cm3": 7.26, "volume_Å3_per_atom": 13.2, "magnetic_order": "ferromagnetic", "kind_of_order_is_decided_in_this_method": true, "net_moment_μB_per_formula_unit": 1.0, "formation_energy_with_spin_orbit_eV_per_atom": -1.678, "band_gap_with_spin_orbit_eV": 1.15, "dimensions_of_bonding": 3, "is_polar": true, "nearest_neighbours_Å": {"Mo–O": 1.89, "Sn–O": 2.04, "Bi–O": 2.22}, "neighbours": {"Bi": "6 O (2 at 2.22, 2 at 2.26 and 2 at 2.53 Å)", "Sn": "6 O (2 at 2.04, 2 at 2.09 and 2 at 2.13 Å) [SnO₆ octahedron, angles 70 to 97°]", "Mo": "6 O (2 at 1.89, 2 at 1.97 and 2 at 2.11 Å) [MoO₆ octahedron, uneven bonds, angles 75 to 100°]", "O1": "1 Mo at 1.97 Å, 1 Sn at 2.09 Å and 1 Bi at 2.26 Å", "O2": "1 Sn at 2.04 Å, 1 Mo at 2.11 Å and 1 Bi at 2.22 Å", "O3": "1 Mo at 1.89 Å, 1 Sn at 2.13 Å (Mo–O–Sn 146°) and 1 Bi at 2.53 Å"}, "shortest_distances_of_other_pairs_Å": {"Bi–Mo": 3.27, "Sn–Mo": 3.28, "Bi–Sn": 3.4}, "lowest_mixture_of_other_formulas": [{"formula": "Bi2MoO6", "space_group": "Pca2_1", "share_of_atoms": 0.5, "formation_energy_eV_per_atom": -1.717, "structure_is_from": "the Materials Project"}, {"formula": "SnO2", "space_group": "P4_2/mnm", "share_of_atoms": 0.333, "formation_energy_eV_per_atom": -1.968, "structure_is_from": "the Materials Project"}, {"formula": "MoO2", "space_group": "P4_2/mnm", "share_of_atoms": 0.167, "formation_energy_eV_per_atom": -2.052, "structure_is_from": "the Materials Project"}], "energy_above_that_mixture_meV_per_atom": 120}, "structure": {"cell": {"a": 4.886, "c": 9.949}, "sites": [["Bi", "2a", 0, 0, 0], ["Sn", "2a", 0, 0, 0.3418], ["Mo", "2a", 0, 0, 0.671], ["O", "4c", 0.1737, 0.1737, 0.5137], ["O", "4c", 0.2048, 0.2048, 0.8279], ["O", "4c", 0.2288, 0.2288, 0.1981]], "relaxed_in": "r²SCAN+U (U = 2.7 eV on Mo)", "before_relaxation": {"source": "a calculated one from the Alexandria database", "space_group": "P4_2nm", "cell": {"a": 4.956, "c": 10.037}, "sites": [["Bi", "2a", 0, 0, 0], ["Sn", "2a", 0, 0, 0.3382], ["Mo", "2a", 0, 0, 0.6693], ["O", "4c", 0.1743, 0.1743, 0.5103], ["O", "4c", 0.2034, 0.2034, 0.8227], ["O", "4c", 0.2232, 0.2232, 0.1903]]}}, "notes_on_the_results": {"notes": ["Through its 6 O, Bi shares edges with 1 Sn and 1 Mo, and corners with 4 Sn and 4 Mo. Through its 6 O, Sn shares edges with 1 Bi and 1 Mo, and corners with 4 Bi and 4 Mo. Through its 6 O, Mo shares edges with 1 Bi and 1 Sn, and corners with 4 Bi and 4 Sn.", "The formation energy is relative to rhombohedral Bi, grey Sn, Mo's fitted energy and O₂'s fitted energy.", "The gap depends on the magnetic order: on the k-points of the final runs in r²SCAN+U, an order with opposed spins at +5.1 meV per Mo has a gap about 0.4 eV wider than the given order's.", "Occupations of the d shells' natural orbitals, out of 1 for each spin, with U = 2.7 eV on Mo: Mo, majority 0.97, 0.40, 0.38, 0.36, 0.35 and minority 0.37, 0.35, 0.31, 0.29, 0.16.", "The electrons with a U may settle in several states, and this is the lowest that a search found in this cell.", "The band gap is indirect, from Γ to M. Both edges of the gap belong to the majority spin. The least direct gap within one spin lies at Γ."]}, "run_times": {"relaxation_and_ground_state": ["The learned potential PET-MAD, first guess at the structure, which DFT may not use (18 atoms): 11 s on 4 vCPUs (Intel Xeon).", "r²SCAN+U single point, 10 runs: from 9 s (18 atoms, 75 k-points, light settings) to 29 s (36 atoms, 32 k-points, spin-polarised, light settings) on 4 vCPUs (AMD EPYC), summing to 3.4 min.", "r²SCAN+U single point, 7 runs (spin-polarised): from 14 s (36 atoms, 32 k-points, light settings) to 40 s (36 atoms, 100 k-points) on 16 vCPUs (AMD EPYC), summing to 2.5 min.", "r²SCAN+U search for the lowest filling of the orbitals, 2 runs (18 atoms, 18 k-points, spin-polarised, light settings): 18 to 59 s each on 4 vCPUs (AMD EPYC).", "r²SCAN+U relaxation (18 atoms, 72 k-points, spin-polarised, 8 steps): 20 s on 16 vCPUs (AMD EPYC).", "r²SCAN+U single point with band energies, 2 runs (18 atoms, 200 k-points, spin-polarised): 18 s (bands at 15 k-points) and 24 s (bands at 47 k-points) on 16 vCPUs (AMD EPYC).", "r²SCAN+U single point with band energies (18 atoms, 32 k-points, bands at 18 k-points, spin-polarised): 29 s on 4 vCPUs (AMD EPYC).", "r²SCAN+U+SOC single point with band energies (18 atoms, 32 k-points, bands at 18 k-points): 17 s on 16 vCPUs (AMD EPYC).", "Together these used 83 vCPU-minutes."]}}